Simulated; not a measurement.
{"formula": "La3CoBi", "space_group": "Pm", "property": "electric field gradients and quadrupole couplings", "method": {"name": "r²SCAN+rVV10", "program": "dft", "known_error": "In our tests on 74 crystals, none a known magnet or with a U, 83 quadrupole couplings lay typically 10% from the measured ones, but small ones can be far off, and in four salts with nearly degenerate d orbitals Fe's Mössbauer splittings were mostly 1.6 to 3 times too large."}, "notes": ["The gradients are for atoms at rest. Vzz is the tensor's principal value of largest size. A coupling is the size of eQVzz/h, for the isotope's tabulated quadrupole moment Q (Stone, IAEA, INDC(NDS)-0833, 2021, and for Bi arXiv:2503.19488). A site's number counts its element's sites in the structure's order. The gradients are calculated with harder PAW data than usual, which can change the gradients at elements other than Bi by about a tenth.", "Spin–orbit coupling is left out, which can move the gradients at and beside Bi. In our tests it moved some heavy elements' by next to nothing, and Bi's in Bi₂Se₃ by over half.", "The gradients are those of the magnetic state, whose order, uneven filling of the orbitals or slight distortion can give a site a gradient or an asymmetry that the structure's symmetry forbids. Where it makes a site's atoms differ, the largest is given. An NQR line leaves out the hyperfine field of that order, which would split it.", "The remaining notes are on the crystal's structure and ground state.", "r²SCAN puts the magnetic metals Cr, Fe and Co too low in energy beside many of their compounds, so one that has been made can seem unstable, most of all where that element is among its competing phases.", "r²SCAN+rVV10 can give a metal moments that are too large, or that the real one lacks, and can choose the wrong order."], "caution": "Some of these results are doubtful; see the notes after them.", "values": {"sites": {"La1": {"Vzz_1e21_V_per_m2": 7.31, "asymmetry": 0.48, "isotope": "139La", "quadrupole_coupling_size_MHz": 36.4, "highest_NQR_line_MHz": 7.61}, "La2": {"Vzz_1e21_V_per_m2": 3.95, "asymmetry": 0.19, "isotope": "139La", "quadrupole_coupling_size_MHz": 19.7, "highest_NQR_line_MHz": 4.2}, "La3": {"Vzz_1e21_V_per_m2": -3.49, "asymmetry": 0.75, "isotope": "139La", "quadrupole_coupling_size_MHz": 17.4, "highest_NQR_line_MHz": 3.5}, "La4": {"Vzz_1e21_V_per_m2": -8.01, "asymmetry": 0.86, "isotope": "139La", "quadrupole_coupling_size_MHz": 39.9, "highest_NQR_line_MHz": 7.87}, "La5": {"Vzz_1e21_V_per_m2": 26.8, "asymmetry": 0.63, "isotope": "139La", "quadrupole_coupling_size_MHz": 133, "highest_NQR_line_MHz": 27.4}, "La6": {"Vzz_1e21_V_per_m2": -8.82, "asymmetry": 0.54, "isotope": "139La", "quadrupole_coupling_size_MHz": 43.9, "highest_NQR_line_MHz": 9.13}, "Co1": {"Vzz_1e21_V_per_m2": 5.36, "asymmetry": 0.51, "isotope": "59Co", "quadrupole_coupling_size_MHz": 54.5, "highest_NQR_line_MHz": 11.4}, "Co2": {"Vzz_1e21_V_per_m2": 11.5, "asymmetry": 0.34, "isotope": "59Co", "quadrupole_coupling_size_MHz": 117, "highest_NQR_line_MHz": 24.8}, "Bi1": {"Vzz_1e21_V_per_m2": 6.12, "asymmetry": 0.22, "Vzz_axis": "towards a neighbouring La", "isotope": "209Bi", "quadrupole_coupling_size_MHz": 62.5, "highest_NQR_line_MHz": 10.4}, "Bi2": {"Vzz_1e21_V_per_m2": -4.44, "asymmetry": 0.13, "Vzz_axis": "along b", "isotope": "209Bi", "quadrupole_coupling_size_MHz": 45.4, "highest_NQR_line_MHz": 7.55}}}, "structure": {"cell": {"a": 8.665, "b": 4.495, "c": 8.735, "beta": 119.46}, "sites": [["La", "1a", 0, 0, 0], ["La", "1a", 0.1994, 0, 0.589], ["La", "1a", 0.5898, 0, 0.1483], ["La", "1b", 0.3598, 0.5, 0.34], ["La", "1b", 0.5926, 0.5, 0.8244], ["La", "1b", 0.8027, 0.5, 0.5761], ["Co", "1a", 0.5598, 0, 0.4558], ["Co", "1a", 0.6177, 0, 0.7427], ["Bi", "1b", 0.2418, 0.5, 0.9039], ["Bi", "1b", 0.9351, 0.5, 0.2652]], "relaxed_in": "r²SCAN+rVV10", "starting_structure": "a calculated one from the Alexandria database"}, "ground_state": {"method": "r²SCAN+rVV10", "program": "dft", "energy_above_hull_meV_per_atom": 50, "magnetic_order": "antiferromagnetic"}, "notes_on_the_results": {"notes": ["By Löwdin's projections, Bi1's p orbital along the axis of Vzz holds 1.25 electrons, and the two across it 1.27 each on average; Bi2's p orbital along the axis of Vzz holds 1.29 electrons, and the two across it 1.25 each on average. These counts move charge from anions to cations, so they compare only between sites with like neighbours, and to about 0.03 electron. In our tests an imbalance of under 0.2 electron followed the gradient poorly.", "At La1, La2, La3, La4, La5, La6, Co1 and Co2, a coarser mesh of k-points may change the gradient by up to a quarter, or by 0.04 × 10²¹ V/m² where it is small.", "Where the asymmetry is near 1, Vzz's sign and axis say little.", "The remaining notes are on the crystal's structure and ground state.", "The crystal's relaxation began in space group P1 with 10 atoms in the primitive cell, and ended within 0.03 Å of the higher symmetry of space group Pm.", "Another structure of this formula, one built by analogy with a form of La₃CoSb, in space group Pnma, lies 49 meV per atom below the crystal."]}, "run_times": {"this_property": ["r²SCAN+rVV10 single point with electric field gradients, 4 runs (20 atoms, spin-polarised, 800 eV cutoff): from 33 min (300 k-points) to 78 min (162 k-points) on 32 vCPUs, summing to 3.6 h.", "r²SCAN+rVV10 single point, with its SCF unconverged (20 atoms, 162 k-points, spin-polarised): 14 min on 16 vCPUs (AMD EPYC).", "r²SCAN+rVV10 single point (20 atoms, 162 k-points, spin-polarised): 30 min on 32 vCPUs (Intel Xeon).", "Together these used 134 vCPU-hours."]}}